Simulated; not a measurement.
{"formula": "Rb4IO5", "space_group": "I4", "property": "magnetic ground state among collinear orders", "method": {"name": "r²SCAN", "program": "dft", "known_error": "On insulators without a U in our tests, it told rightly whether a magnet has a net moment or is an antiferromagnet in 124 of 135, missed measured ordered moments by 0.4 μB on average, and gave an order to 9 of 22 that really have none. Its competing phases and elements may have used any of our builds. Put on one zero, their energies agreed within 0.13 meV per atom in nine of ten, but about one magnetic run in fifty ended in another state."}, "notes": ["The moments are spins alone, and a site's is that within a sphere whose radius is about 0.4 of its atom's shortest bond.", "A label such as O2 counts that element's sites, in the structure's order.", "The values with spin–orbit coupling rest on a further run, with no atom moved and the spins started along c. All the others leave it out."], "caution": "Some of these results are doubtful; see the notes after them.", "values": {"magnetic_order": "antiferromagnetic", "kind_of_order_is_decided_in_this_method": false, "net_moment_μB_per_formula_unit": 0.0, "site_moments_μB": {"I": [0.05, -0.05], "O2": [0.16, -0.16]}, "with_spin_orbit": {"sizes_of_spin_moments_μB": {"O": {"from": 0.01, "to": 0.16}}}, "without_it_on_the_same_k_points": {"sizes_of_spin_moments_μB": {"O": {"from": 0.01, "to": 0.16}}}, "list_of_orders": [{"order": "the ground state's order (spins opposed in half of the O2–O2 pairs at 4.16 Å and all at 4.83 Å)", "energy_meV_per_magnetic_atom": -0.5}, {"order": "spins opposed in half of the O2–O2 pairs at 4.16 Å and half at 4.83 Å", "energy_meV_per_magnetic_atom": -0.4}, {"order": "spins opposed in all of the O2–O2 pairs at 4.16 Å and none at 4.83 Å", "energy_meV_per_magnetic_atom": -0.4}, {"order": "parallel spins", "energy_meV_per_magnetic_atom": 0}]}, "structure": {"cell": {"a": 8.378, "c": 5.81}, "sites": [["Rb", "8c", 0.089, 0.2976, 0], ["I", "2a", 0, 0, 0.4857], ["O", "2a", 0, 0, 0.1692], ["O", "8c", 0.0744, 0.2212, 0.5059]], "relaxed_in": "r²SCAN", "starting_structure": "a calculated one from the Alexandria database"}, "ground_state": {"method": "r²SCAN", "program": "dft", "energy_above_hull_meV_per_atom": 63}, "notes_on_the_results": {"notes": ["By their coarse meshes of k-points, the list's energies can be several meV off.", "The magnetic order is undecided, since the lowest states are too close to rank with confidence. One of them has a net moment of 1.0 μB per formula unit, and the values are for another. Spins are parallel out to 3.91 Å, and opposed in half of the O2–O2 pairs at 4.16 Å and in half at 4.49 Å.", "This is the lowest state found from 13 collinear starts. The list's distances and energies, per magnetic atom, are from rougher runs with fewer k-points, on the structure relaxed from parallel spins. With the full k-points, and relaxed only where that promised a gain, this state lies 0.5 meV per magnetic atom below parallel spins. Relaxing this order promised next to no gain, so its structure is the one to which the parallel start relaxed. The gap depends on the order: in r²SCAN and on the same k-points, another state, with a net moment of 1.0 μB per formula unit, has a gap that is 0.29 eV narrower. The list leaves out the state without moments, which lies at +59. The atoms that count as magnetic here are 4/5 of the O.", "Where a spin is spread over several atoms, as here, the gap in r²SCAN was typically about half of HSE06's in our tests."]}}